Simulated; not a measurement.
{"formula": "CaPbIn2O6", "space_group": "R3", "property": "refractive index and optical absorption", "method": {"name": "r²SCAN by independent particles, moved to HSE06's gap, without excitons, local fields, phonons or spin–orbit coupling", "program": "dft", "known_error": "In our tests on 54 crystals with direct gaps over 1.2 eV, it missed the refractive index measured below the gap by 3% on average, while Abbe numbers were about a quarter too high, and absorption near the edge was often only half the measured."}, "notes": ["If p, d or f levels of Pb form a band edge, spin–orbit coupling mixes them, which can brighten a weak or forbidden transition, though not one that parity forbids.", "The onsets share the error of HSE06's gap. In our tests on 31 oxides and halides of Zn, Cd, Ga, In, Ge, Sn or Sb, HSE06's gap was nearly always narrower than the measured one, by 0.55 eV on average.", "The remaining notes are on the crystal's structure and ground state.", "The gap of an oxide of Zn, Cd, In or tetravalent Sn in r²SCAN is often half the real one."], "structure": {"cell": {"a": 5.619, "c": 14.823}, "sites": [["Ca", "3a", 0, 0, 0], ["Pb", "3a", 0, 0, 0.4906], ["In", "3a", 0, 0, 0.2805], ["In", "3a", 0, 0, 0.7816], ["O", "9b", 0.0072, 0.3084, 0.8823], ["O", "9b", 0.0299, 0.7295, 0.3861]], "relaxed_in": "r²SCAN", "starting_structure": "a calculated one from the Alexandria database"}, "values": {"refractive_index_at_long_wavelengths": 2.08, "electronic_permittivity": 4.32, "refractive_index_at_589_nm": 2.18, "refractive_index_at_589_nm_by_polarisation": {"across c": 2.2, "along c": 2.14}, "birefringence_at_long_wavelengths": 0.059, "birefringence_at_589_nm": 0.064, "abbe_number": null, "onset_of_direct_absorption_at_1_per_μm_eV": 2.81, "onset_above_band_gap_eV": 0.41, "onset_of_direct_absorption_at_10_per_μm_eV": 3.37, "direct_absorption_at_589_nm_per_μm": 0, "efficiency_of_an_ideal_solar_cell_0.5_μm_thick_by_direct_absorption_percent": 7.1}, "ground_state": {"method": "r²SCAN", "program": "dft", "energy_above_hull_meV_per_atom": 25, "magnetic_order": "none"}, "notes_on_the_results": {"notes": ["Every transition is moved up by 0.87 eV, which makes the least direct gap 2.49 eV, as in HSE06. The band gap in HSE06 is 2.40 eV, and without phonons nothing is absorbed between the two.", "The transition across r²SCAN's least direct gap, at Γ, is weak: its Kane energy 2|p|²/m is 0.09 eV, as a mean over polarisations (0.13 across c and 0.00 along c). That is summed over the 2 transitions within about 0.03 eV of the lowest. The first transition at that point whose mean Kane energy is 1 eV or more lies 0.35 eV higher.", "Direct absorption that is under 1 per μm, but can still matter in a thick piece, begins at the least direct gap of 2.49 eV.", "The polarisations' onsets lie close together: their spread, from where one reaches 1 per μm to where all do, is 0.03 eV.", "Up to 9 eV, the mean ε₂, smoothed by 0.1 eV, has peaks of 2.8 at 4.5 eV and 3.9 at 6.9 eV.", "The mean index rises by 0.1107 from 656 to 486 nm, for an Abbe number of 10.7, which doesn't count, since the crystal absorbs at or near those wavelengths.", "Sunlight (AM1.5G) offers 7.5 mA/cm² above the band gap of 2.40 eV, of which a film 500 nm thick on a mirror, with no reflection at its front, absorbs 3.7 by direct transitions. With only the radiative loss of a perfect absorber with that gap, a film's efficiency would be 7.1%."]}, "run_times": {"this_property": ["HSE06 single point with band energies (10 atoms, 4×4×4 k-mesh, bands at 1 k-point): 9 s on 16 vCPUs (AMD EPYC).", "r²SCAN single point with independent-particle optics (10 atoms, 5×5×5 k-mesh, 78 bands, k·p interpolation between the k-points): 31 s on 4 vCPUs (Intel Xeon).", "r²SCAN single point with independent-particle optics (10 atoms, 5×5×5 k-mesh, 1 k-point for the optics, 20 empty bands): 15 s on 4 vCPUs (Intel Xeon).", "Together these used 5.5 vCPU-minutes."]}}